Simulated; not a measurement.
{"formula": "Nb5Te4", "space_group": "I4/m", "property": "vacancy", "of": {"defect": "Nb vacancy", "site": ["Nb", "8h", 0.3131, 0.382, 0], "charge": 0}, "method": {"name": "r²SCAN supercell, relaxed in a fixed cell", "program": "dft", "known_error": "In 25 pure metals the vacancy's energy was 0.3 eV from the measured one on average and up to 1.1 eV off; no alloy or metallic compound was checked, and of magnetic compounds only two oxides, whose O vacancies were 0.3 and 0.9 eV too high."}, "notes": ["It is in a supercell of 54 atoms that repeats every 10.4 Å.", "An element's sites are numbered in the order in which the structure lists them.", "The values leave out spin–orbit coupling.", "The remaining notes are on the crystal's structure and ground state.", "A real form can lie above another if it is made at high pressure or temperature. DFT can also misrank two forms, as r²SCAN puts rutile above anatase, and hcp Co above bcc."], "values": {"formation_energy_with_its_atom_put_in_its_element_eV": -0.26, "the_same_with_no_atom_moved_eV": 0.27, "element_as": "bcc Nb (space group Im-3m)", "change_of_net_moment_muB": 0.0}, "structure": {"cell": {"a": 10.377, "c": 3.709}, "sites": [["Nb", "2a", 0, 0, 0], ["Nb", "8h", 0.3131, 0.382, 0], ["Te", "8h", 0.0624, 0.2844, 0]], "relaxed_in": "r²SCAN", "starting_structure": "a measured one from the Crystallography Open Database"}, "ground_state": {"method": "r²SCAN", "program": "dft", "energy_above_hull_meV_per_atom": 17, "magnetic_order": "none"}, "notes_on_the_results": {"notes": ["Of the sites that DFT relaxed, the cheapest is Nb2. Since its energy is below zero, the perfect crystal would give up some Nb to the element.", "Relaxing moves the nearest atoms: 5 Te by 0.14 Å inwards on average; 4 Nb by 0.02 Å outwards on average.", "A learned potential (PET-OMat) gave DFT its first guess, and found no other low minimum by pushing the atoms around this vacancy. A further site was relaxed only with that potential, which puts Nb1 higher, though it can misrank them.", "The remaining notes are on the crystal's structure and ground state.", "The crystal lies 17 meV per atom above another structure of this formula, one from the Materials Project in space group I4/m too, with much the same sites but 8% larger in volume."]}, "run_times": {"this_property": ["The learned potential PET-OMat, relaxations of a supercell with a vacancy (53 atoms, 2 defect positions): 30 s on 16 vCPUs (AMD EPYC).", "r²SCAN relaxation in a fixed cell, 2 runs (3×3×3 k-mesh): 86 s (54 atoms, 5 steps) and 3.0 min (53 atoms, 6 steps) on 16 vCPUs (AMD EPYC).", "r²SCAN single point, 5 runs: from 9 s (9 atoms, 768 k-points) to 2.8 min (53 atoms, 128 k-points) on 16 vCPUs (AMD EPYC), summing to 7.1 min.", "r²SCAN single point (9 atoms, 162 k-points): 10 s on 4 vCPUs (AMD EPYC).", "Together these used 3.2 vCPU-hours.", "Its runs, timed or not, include those on the perfect crystal, but not any shared ones behind its element's energy."]}}